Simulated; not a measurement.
{"formula": "Zn2PN3", "space_group": "Cmc2_1", "property": "large polarons", "method": {"name": "r²SCAN, by Fröhlich's model and Feynman's solution of it, from the band masses, the Born charges and the vibrations at Γ", "program": "dft", "known_error": "In our tests on six simple semiconductors and halides, the electrons' coupling lay within 20% of the value that follows from measurements in five (listed by Devreese, arXiv:cond-mat/0004497) and was half of it in CuCl (whose measured phonon we took from memory), and holes, edges of d or f bands and compounds of Pb, Bi or Po weren't tested."}, "notes": ["Masses are in electron masses, at the polar phonons' energy from each band edge, and α is the Fröhlich coupling. The model leaves out short-range forces, which can trap a carrier whatever its α.", "Here k is in the reciprocal vectors of the cell that is given.", "The remaining notes are on the crystal's structure and ground state.", "The gap in r²SCAN is typically 20 to 30% too narrow, by our tests."], "values": {"electron_frohlich_coupling": 0.783, "electron_polaron_binding_meV": 66, "electron_polaron_mass_m_e": 0.38, "hole_frohlich_coupling": 1.32, "hole_polaron_binding_meV": 112, "hole_polaron_mass_m_e": 1.1, "mean_longitudinal_polar_phonon_meV": 83}, "structure": {"cell": {"a": 9.329, "b": 5.448, "c": 4.931}, "sites": [["Zn", "8b", 0.1649, 0.1593, 0], ["P", "4a", 0, 0.3401, 0.4871], ["N", "4a", 0, 0.3811, 0.8335], ["N", "8b", 0.1445, 0.1958, 0.4043]], "relaxed_in": "r²SCAN", "starting_structure": "a calculated one from the Materials Project"}, "ground_state": {"method": "r²SCAN", "program": "dft", "energy_above_hull_meV_per_atom": 0, "magnetic_order": "none"}, "notes_on_the_results": {"notes": ["ε∞ is 5.03 and ε₀ is 10.5, and 1/ε∞ − 1/ε₀, as a mean over directions, is 0.103. The longitudinal polar modes that screen most lie between 41 and 132 meV. One mean stands for them only roughly.", "Electrons, at Γ: the conductivity mass is 0.33, and α uses ⟨√m⟩² = 0.33. Summed over the polar modes, α is 0.78, and with a mean phonon of 83 meV the length √(ħ/2mω) is 11.7 Å. The polaron is bound by 65.9 meV, and its mass is 0.38.", "Holes, at a point near k = (1, 0.32, 0): the conductivity mass is 0.88, and α uses ⟨√m⟩² = 0.94. Summed over the polar modes, α is 1.32, and with a mean phonon of 84 meV the length √(ħ/2mω) is 7.0 Å. The polaron is bound by 112 meV, and its mass is 1.1. By direction and band, the masses run from about 0.62 to 2.0 or more, so one mass stands for them only roughly. Another valley, 0.11 eV further from the gap, is left out."]}, "run_times": {"this_property": ["r²SCAN DFPT Γ-point phonons, permittivity and Born charges with their ground state (12 atoms, 72 k-points, 288-point k-mesh for the field's response in a reduced basis): 2.0 min on 16 vCPUs (AMD EPYC).", "r²SCAN single point with band energies, 4 runs (12 atoms, 72 k-points): from 6 s to 24 s (both of those: bands at 16 k-points) on 4 vCPUs, summing to 64 s.", "Together these used 36 vCPU-minutes."]}}